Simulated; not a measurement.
{"formula": "Rh5ZnGa4", "space_group": "P4/mmm", "property": "Bader charges", "method": {"name": "r²SCAN, with Bader's analysis of the density", "program": "our DFT code", "known_error": "In our tests on over 100 crystals, our DFT code's and VASP's mean charges of an element differed by 0.01 e in the median, and by about 0.3 e at most, in perchlorates, where our DFT code's match a calculation with all the electrons."}, "notes": ["Sites are numbered by element in the order of the structure's list, and are given only where an element's atoms differ by 0.05 e or more.", "A Bader charge is not an oxidation state: in a salt it's usually smaller, and in an alloy it also counts how the atoms share the space.", "Our own script averages the atoms' charges, and gives any maximum of the density on a bond between two like atoms of a non-metal or metalloid to those atoms.", "Electrons between the atoms, as in an electride, count as an atom's unless the density has a maximum there."], "structure": {"cell": {"a": 2.997, "c": 14.986}, "sites": [["Rh", "1a", 0, 0, 0], ["Rh", "2g", 0, 0, 0.1992], ["Rh", "2g", 0, 0, 0.3972], ["Zn", "1d", 0.5, 0.5, 0.5], ["Ga", "2h", 0.5, 0.5, 0.101], ["Ga", "2h", 0.5, 0.5, 0.3037]], "relaxed_in": "r²SCAN", "starting_structure": "a calculated one from the Open Quantum Materials Database"}, "values": {"mean_charges_e": {"Rh": -0.64, "Zn": 0.48, "Ga": 0.69}, "charges_of_unlike_sites_e": {"Rh1": -0.67, "Rh2": -0.66, "Rh3": -0.61}, "mean_basin_volumes_Å3": {"Rh": 16.2, "Zn": 10.7, "Ga": 10.7}}, "ground_state": {"method": "r²SCAN", "program": "our DFT code", "energy_above_hull_meV_per_atom": 15, "magnetic_order": "none"}, "run_times": {"this_property": ["Our DFT code, r²SCAN single point with Bader charges (10 atoms, 676 k-points): 28 s on 4 vCPUs (AMD EPYC)."]}}